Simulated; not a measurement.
{"formula": "AuSbOS", "space_group": "P2_1", "property": "elastic stiffness", "method": {"name": "r²SCAN, from the stresses under strains of about 1% with the atoms relaxed, at 0 K", "program": "dft", "known_error": "In our tests of r²SCAN on semiconductors and insulators without moments, the bulk modulus was typically 6% from the measured one (167 crystals), and the shear modulus 4%, mostly too high (57)."}, "notes": ["The constants are the independent ones, in Voigt's notation, with x along a and y in the plane of a and b.", "The first three moduli are a polycrystal's, as Hill's means of Reuss's and Voigt's bounds, and they give the sound speeds and the Debye temperature. The hydrostatic bulk modulus is a single crystal's, in the limit of zero pressure. The minimum conductivity is Cahill's estimate of what vibrations alone would carry in the same solid fully disordered, at high temperature, and isn't the crystal's.", "An elastically stable crystal can still have unstable vibrations.", "The values leave out spin–orbit coupling.", "The remaining notes are on the crystal's structure and ground state.", "In our tests on compounds of Rh, Ir, Pd, Pt or Au with oxygen or a halogen, the gap in r²SCAN was typically 30 to 50% narrower than HSE06's, which may itself be too wide.", "With spin–orbit coupling a gap in r²SCAN is usually too narrow, so it needn't be nearer the real one than the gap without."], "caution": "Some of these results are doubtful; see the notes after them.", "structure": {"cell": {"a": 6.814, "b": 4.277, "c": 13.51, "beta": 102.5}, "sites": [["Au", "2a", 0.0589, 0, 0.1747], ["Au", "2a", 0.3298, 0.2059, -0.0047], ["Sb", "2a", 0.0282, 0.2358, 0.4083], ["Sb", "2a", 0.4317, 0.3714, 0.7138], ["O", "2a", 0.0142, 0.2018, 0.5553], ["O", "2a", 0.2629, 0.7151, 0.6438], ["S", "2a", 0.2046, 0.1693, 0.8225], ["S", "2a", 0.3538, 0.2556, 0.1675]], "relaxed_in": "r²SCAN", "starting_structure": "a calculated one from the Open Quantum Materials Database"}, "values": {"bulk_modulus_GPa": 15.4, "shear_modulus_GPa": 6.3, "young_modulus_GPa": 16.6, "poisson_ratio": 0.32, "elastically_stable": true, "elastic_constants_GPa": {"C11": 37.0, "C12": 11.9, "C13": 8.0, "C22": 15.1, "C23": 12.6, "C33": 38.5, "C44": 3.2, "C55": 5.4, "C66": 9.1, "C15": 0.4, "C25": 2.4, "C35": 4.2, "C46": -0.3}, "density_g_per_cm3": 6.34, "hydrostatic_bulk_modulus_GPa": 13.4, "bulk_modulus_bounds_GPa": [13.4, 17.3], "shear_modulus_bounds_GPa": [5.2, 7.4], "universal_anisotropy_index": 2.4, "bulk_over_shear_modulus": 2.44, "young_moduli_along_x_y_z_GPa": [27.1, 8.3, 27.0], "linear_compressibilities_along_x_y_z_per_TPa": [6.48, 59.0, 9.01], "longitudinal_sound_speed_km_per_s": 1.94, "transverse_sound_speed_km_per_s": 1.0, "mean_sound_speed_km_per_s": 1.12, "debye_temperature_K": 115, "minimum_lattice_thermal_conductivity_W_per_m_K": 0.26}, "ground_state": {"method": "r²SCAN", "program": "dft", "energy_above_hull_meV_per_atom": 49, "magnetic_order": "none"}, "notes_on_the_results": {"notes": ["The crystal is so anisotropic that its polycrystal's shear modulus, and what follows from that, is only a rough guide.", "The remaining notes are on the crystal's structure and ground state.", "The crystal's relaxation moved far from the starting structure."]}, "run_times": {"this_property": ["r²SCAN relaxation in a fixed cell for the elastic constants, 9 runs (16 atoms, 60 k-points): from 16 s (5 steps) to 93 s (7 steps) on 16 vCPUs, summing to 9.1 min."]}}